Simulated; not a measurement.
{"formula": "GeSi3O8", "space_group": "P3_221", "property": "point defect", "of": {"defect": "Cl on O's site", "site": ["O", "6c", 0.0582, 0.8527, 0.5585]}, "method": {"name": "r²SCAN supercell at one k-point, searched from several starting structures in PBEsol, relaxed in VASP, given its energies by single points in our DFT code, corrected for its size, and set against HSE06's band edges", "program": "VASP 6.6.1 for the supercells' structures, with our DFT code for their energies, our DFT code for the band edges and the permittivity, and pydefect 0.10.1 for the correction", "known_error": "Twenty donors' levels were 0.15 eV from measured ones on average, but the seven deeper than 0.1 eV were 0.4 off and the worst 1.4; formation energies were 0.5 eV off for Schottky and Frenkel pairs, nearly all in halides, and a like calculation of neutral oxygen vacancies was 0.8 eV off. All those tests but the oxygen vacancies' had VASP's energies for the supercells, and not our DFT code's. The cells weren't relaxed again in our DFT code, which would usually change the energies only slightly. A capture's relaxation and emission peak are more sensitive to that."}, "notes": ["The remaining notes are on the crystal's structure and ground state.", "The gap in r²SCAN is typically 20 to 30% too narrow, by our tests."], "caution": "Some of these results are doubtful; see the notes after them.", "values": {"host_band_gap_eV": 6.97, "stable_charges": [1, 0, -1], "transition_levels": [{"charges": "+1/0", "above_valence_band_eV": 4.35, "below_conduction_band_eV": 2.62}, {"charges": "0/-1", "above_valence_band_eV": 4.72, "below_conduction_band_eV": 2.25}], "formation_energy_with_fermi_level_at_valence_band_top_eV": {"+1": -1.42, "0": 2.93, "-1": 7.65}, "formation_energy_with_fermi_level_in_mid_gap_eV": 2.06, "growth_for_these_energies": {"favours_the_defect": "most", "chemical_potentials_from_elements_at_0_K_eV": {"Cl": -1.37, "O": -2.73}, "in_equilibrium_with": ["the phases into which the crystal would decompose, in its place", "elemental Ge", "solid SiO₂ from the Materials Project", "solid GeCl₄ from the Materials Project"]}, "unpaired_electrons": {"+1": 0, "0": 1, "-1": 0}, "capture_of_a_carrier": {"charge_before": 0, "captures": "hole", "zero_phonon_line_eV": 4.35, "relaxation_energy_eV": 2.39, "mean_phonon_energy_meV": 48, "huang_rhys_factor": null, "classical_barrier_to_nonradiative_capture_eV": 0.4, "emission_peak_if_radiative_eV": 1.96, "emission_width_at_300_K_eV": 0.93}}, "structure": {"cell": {"a": 9.877, "c": 5.465}, "sites": [["Ge", "3a", 0.2359, 0, "2/3"], ["Si", "3a", 0.7296, 0, "2/3"], ["Si", "6c", 0.232, 0.5026, 0.6811], ["O", "6c", 0.0582, 0.8527, 0.5585], ["O", "6c", 0.0658, 0.3701, 0.5717], ["O", "6c", 0.1408, 0.7072, 0.2306], ["O", "6c", 0.2095, 0.6407, 0.7957]], "relaxed_in": "r²SCAN", "starting_structure": "an ordered model of a disordered alloy, made by putting other elements into a structure from the Materials Project or the Crystallography Open Database and relaxing it with the learned potential PET-OMat"}, "ground_state": {"method": "r²SCAN", "program": "our DFT code", "energy_above_hull_meV_per_atom": 22, "magnetic_order": "none"}, "notes_on_the_results": {"notes": ["Charges from +1 to −1 were calculated, in a supercell of 72 atoms whose images lie 9.9 Å apart. There, at one mean-value k-point, away from Γ, VASP relaxed twelve defect structures with PBEsol, and then, with r²SCAN, the best at each charge that the defect held. A relaxation stops, often at its first step in the second functional, once it is predicted to gain under 4 meV more in the first or 8 meV in the second, and that gain is counted. One that runs out of steps may have up to 50 meV left. The size correction (after Kumagai and Oba) uses a static permittivity of 4.7 to 5.0 by axis. Of three sites it is on the one that is lowest at a charge of +1, by 0.36 and 0.42 eV in PBEsol. Its other charges were started only there, and on another site its levels may differ. Of the four sites that O has, only three were calculated.", "Aligned by the mean electrostatic potential, HSE06's valence-band top lies 0.87 eV below r²SCAN's, and its conduction-band bottom 0.35 eV above r²SCAN's, whose gap is 5.75 eV with the supercell's settings. Unless it is said below, a deep level stays put while those edges move, so its depth changes by that edge's shift.", "The formation energies and levels are from single points in our DFT code with r²SCAN, at the same k-point, on the structures that VASP relaxed: the perfect cell's and the defect's at charges of +1, 0 and −1. The elements' energies are our DFT code's too, as the chemical potentials are. The structures, the spins, the orbitals that decide which states count and the relaxation that follows a capture are VASP's. So are r²SCAN's own gap and band edges above, and the energy by which the perfect crystal traps a carrier, which therefore compares only roughly with the energies here.", "At a charge of +1, it has 1 Si at 2.16 Å and 1 Ge at 2.23 Å, where O had 1 Si at 1.62 Å and 1 Ge at 1.73 Å, and lies 0.5 Å off the site. At a charge of 0, with one unpaired electron and 51% of the atoms' spin on one Ge, it has 1 Si at 2.01 Å, where O had 1 Si at 1.62 Å and 1 Ge at 1.73 Å, and lies 0.5 Å off the site, and one Ge atom has moved 1.3 Å away from the defect's site. At a charge of −1, it has 1 Si at 1.99 Å, where O had 1 Si at 1.62 Å and 1 Ge at 1.73 Å, and lies 0.6 Å off the site, and one Ge atom has moved 1.5 Å away from the defect's site.", "These energies put the crystal 22 meV per atom above its competing phases of other formulas, which is within the functional's error, so it is taken as level with them, which narrows the chemical potentials' range or fixes them.", "At a charge of 0 the defect can capture a hole from the valence-band top, which frees 4.35 eV. The atoms then move, by 9.3 amu^½ Å in mass-weighted distance, and give 2.39 eV to phonons, so the emission peaks at 1.96 eV. Of that relaxation, 0.21 eV is the correction for the cell's size, mostly for the ions' polarisation beyond it. The motion and its forces are only those within the cell. By the forces that set off that motion, the phonons' mean energy is 48 meV, and so the Huang–Rhys factor is 49. That makes the band 0.80 eV wide at half its height in the cold, and 0.93 eV at 300 K. The two states' parabolas cross 0.40 eV up, which is the classical barrier to capture without light. Any error in HSE06's gap passes into these energies. Stiff modes rule the phonons' mean energy, and far softer ones the atoms' motion, so that Huang–Rhys factor can't be trusted. The hole is taken from its band's edge, though by this method it first traps itself in this crystal, by 0.75 eV, which would lower the zero-phonon line by as much. In our tests in GaN, this method's emission peaks were 0.15 to 0.9 eV too low.", "Cl₂ and O₂ are taken as no richer than at 1000 K and 1 bar, and all else is at 0 K. With the Fermi level less than 1.42 eV above the valence-band top its energy is below zero, so it would form until it had pushed the Fermi level back.", "Only the nearest neighbours are listed, so longer bonds may be left out. HSE06 often makes so wide a gap too narrow, by a few tenths of an eV or, in the widest, by over 2 eV, so levels may lie further from one edge or both than is given, and one just inside the true gap may be missed. The edges' error also passes into the formation energies of charged states, and of those with a shallow or localised carrier."]}, "run_times": {"this_property": ["Our DFT code, r²SCAN single point, 5 runs: from 14 s (72 atoms, 1 k-point) to 62 s (72 atoms, 1 k-point, spin-polarised) on 4 vCPUs, summing to 2.9 min.", "Our DFT code, HSE06 single point with band energies (36 atoms, 16 k-points, bands at 1 k-point): 73 s on 16 vCPUs (AMD EPYC).", "Our DFT code, r²SCAN single point with band energies (36 atoms, 45 k-points, bands at 4 k-points): 38 s on 4 vCPUs (AMD EPYC).", "Our DFT code, r²SCAN DFPT Γ-point phonons, permittivity and Born charges with their ground state (36 atoms, 36 k-points, 36-point k-mesh for the density and further k-points of its own for the field's response): 1.9 min on 16 vCPUs (AMD EPYC).", "pydefect, finite-size charge corrections, 13 runs: 2 to 3 s each on 4 vCPUs (AMD EPYC), summing to 35 s.", "Its runs, timed or not, include those on the perfect crystal, and any on an element, but not those behind its hull of competing phases."]}}